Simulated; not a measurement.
{"formula": "Nb2W3Mo2", "space_group": "R-3m", "property": "surface energy and work function", "of": {"face": "(1 0 -1 1)", "termination": "Nb, with Mo at 0.54 Å beneath it as cut"}, "method": {"name": "r²SCAN on a slab", "program": "dft", "known_error": "In our r²SCAN tests, work functions were 0.2 eV too low on average and up to 0.7 (37 faces of 16 crystals), and five elements' mean surface energies within 21% of measurement; compounds' are untested."}, "notes": ["The surface stress is rough: in our test on one face of a metal, it went from 0.8 to 1.9 N/m with the mesh and the thickness.", "The cut breaks 26.9 Nb–W (2.79 to 3.20 Å), 13.4 Nb–Mo (2.75 Å), 13.4 W–Mo (2.77 to 3.20 Å), 6.7 Mo–Mo (3.21 Å), 3.4 Nb–Nb (2.84 Å) and 3.4 W–W (2.75 Å) bonds per nm², for the two new faces together.", "The slab is bare and stoichiometric. A learned potential (PET-OMat) chose its cut and starting positions, from which r²SCAN relaxed it. A reconstruction may have been missed, and no other thickness was tried.", "The values leave out spin–orbit coupling."], "structure": {"cell": {"a": 4.517, "c": 19.381}, "sites": [["Nb", "6c", 0, 0, 0.4268], ["W", "3a", 0, 0, 0], ["W", "6c", 0, 0, 0.1441], ["Mo", "6c", 0, 0, 0.2853]], "relaxed_in": "r²SCAN", "starting_structure": "a calculated one from the Alexandria database", "slab": {"atoms": 28, "thickness_A": 15.3, "surface_cell": {"a": 4.52, "b": 6.97, "gamma": 108.9}}}, "values": {"surface_energy_J_per_m2": 3.29, "work_function_eV": 3.74, "tensile_surface_stress_averaged_over_directions_N_per_m": 2.8, "outer_atoms_move_out_from_slab_middle_A": {"Nb": -0.21}}, "ground_state": {"method": "r²SCAN", "program": "dft", "energy_above_hull_meV_per_atom": 1, "magnetic_order": "none"}, "run_times": {"this_property": ["The learned potential PET-OMat, first guess at the structure, which DFT may not use (7 atoms): 11 s on 4 vCPUs (Intel Xeon).", "The learned potential PET-OMat, screening and relaxations of candidate slabs, 3 runs (at most 112 atoms): from 20 s (1 face) to 99 s (16 faces) on 16 vCPUs (Intel Xeon), summing to 2.4 min.", "r²SCAN relaxation in a fixed cell, 2 runs (cell with vacuum): 52 s (28 atoms, 64 k-points, 6 steps) and 67 s (35 atoms, 32 k-points, 5 steps) on 16 vCPUs (AMD EPYC).", "r²SCAN single point, 2 runs (cell with vacuum): 4 s (28 atoms, 144 k-points) and 4 s (35 atoms, 60 k-points) on one H100 GPU.", "r²SCAN single point (7 atoms, 1,740 k-points): 43 s on 16 vCPUs (AMD EPYC).", "r²SCAN single point (7 atoms, 2,448 k-points): 65 s on 4 vCPUs (AMD EPYC).", "r²SCAN relaxation in a fixed cell (14 atoms, 64 k-points, cell with vacuum, 6 steps): 39 s on 4 vCPUs (Intel Xeon 6975P-C).", "r²SCAN relaxation in a fixed cell (14 atoms, 64 k-points, cell with vacuum, 5 steps): 10 s on 16 vCPUs (AMD EPYC).", "r²SCAN single point, 3 runs: from 18 s (14 atoms, 144 k-points, cell with vacuum) to 62 s (7 atoms, 1,584 k-points) on 4 vCPUs, summing to 2.1 min.", "Together these used 1.7 vCPU-hours and 8 s of an H100.", "These runs were for 4 cuts of its faces together."]}}